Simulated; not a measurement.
{"formula": "Li2NpZrO6", "space_group": "R3", "property": "effective masses", "method": {"name": "r²SCAN without spin–orbit coupling or phonons, as the bare bands' conductivity masses, averaged over each edge's carriers at 300 K", "program": "The DFT code and BoltzTraP2 26.3.1"}, "notes": ["A carrier's mass is the harmonic mean over directions.", "The distance to the next band is the least at one k-point, among the states within 0.1 eV of the edge.", "The moments are held in their order, which a real crystal may have lost at 300 K. Another order, even of nearly the same energy, can halve or double a heavy mass.", "Values are capped at 50 mₑ. A heavier mass is only rough, and the interpolation's noise can make it far too light.", "In reality an actinide's 5f bands are much changed by spin–orbit coupling and by correlation, which are left out, so the figures for any edge that is made of them are only a rough guide.", "The remaining notes are on the crystal's structure and ground state.", "A partly filled 5f shell has several states in r²SCAN, and a calculation can end in one that is up to 0.1 eV per atom above the lowest, with another gap and another ranking of the magnetic orders.", "The ground state's moments on neptunium are the spins alone, without the orbital moments that spin–orbit coupling brings. The real moments on neptunium, and their order, may be quite different, or they may vanish.", "r²SCAN puts the filled 5f levels of neptunium too high and the empty ones too low, so the real gap may be much wider than r²SCAN's, as it was by 1.5 to 2 eV in our tests of three dioxides.", "With spin–orbit coupling a gap in r²SCAN is usually too narrow, so it needn't be nearer the real one than the gap without.", "r²SCAN can choose the wrong magnetic order, or give one to a crystal that really has none."], "caution": "Some of these results are doubtful; see the notes after them.", "values": {"electron_mass_mₑ": 4.6, "electron_masses_by_direction_mₑ": {"in the ab plane": 4.8, "along c": 4.2}, "electron_density_of_states_mass_mₑ": 8.2, "effective_density_of_conduction_states_at_300_K_per_cm3": 5.9e+20, "distance_to_the_next_conduction_band_of_its_spin_eV": 0.0, "hole_mass_mₑ": "over 50", "hole_masses_by_direction_mₑ": {"in the ab plane": "over 50", "along c": "over 50"}, "hole_density_of_states_mass_mₑ": 32, "effective_density_of_valence_states_at_300_K_per_cm3": 4.6e+21, "distance_to_the_next_valence_band_of_its_spin_eV": 0.57}, "structure": {"cell": {"a": 5.301, "c": 14.405}, "sites": [["Li", "3a", 0, 0, 0], ["Li", "3a", 0, 0, 0.4907], ["Np", "3a", 0, 0, 0.7128], ["Zr", "3a", 0, 0, 0.2154], ["O", "9b", 0.0336, 0.3431, 0.7897], ["O", "9b", 0.0335, 0.6856, 0.2918]], "relaxed_in": "r²SCAN", "starting_structure": "a calculated one from the Alexandria database"}, "ground_state": {"method": "r²SCAN", "program": "dft", "energy_above_hull_meV_per_atom": 53, "magnetic_order": "antiferromagnetic"}, "notes_on_the_results": {"notes": ["Holes: 360 mₑ in the ab plane and 28000 along c, with a harmonic mean of 540. Their density-of-states mass, with all bands and valleys, is 32.1 mₑ. At the edge's own wavevector, the next band of its spin lies 0.84 eV lower. Among the states within 0.1 eV of the edge, that vertical distance falls to about 0.57 eV.", "The gap of these bands, 2.10 eV, is well under HSE06's, 3.91, so their edges may be other states than the real ones, or have other shapes.", "The magnetic cell is twice as large as the crystal's primitive cell. That folds the bands, so the next band can be the same one, brought from another wavevector."], "on_the_method": {"known_error": "We have no test on magnets or on bands as narrow as its electrons' and holes', whose masses depend strongly on the functional, and whose real carriers often hop as small polarons."}}, "run_times": {"this_property": ["r²SCAN single point with band energies, 6 runs (20 atoms, 196 k-points, spin-polarised): from 35 s (bands at 1 k-point) to 2.1 min (bands at 320 k-points) on 16 vCPUs (Intel Xeon), summing to 8.2 min.", "BoltzTraP2, band interpolation and Boltzmann transport (20 atoms, 16 bands, 367 irreducible k-points): 13 s on 4 vCPUs (AMD EPYC).", "Together these used 2.2 vCPU-hours."]}}